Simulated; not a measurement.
{"property": "core-level binding energies and their shifts (XPS)", "surface": "hydroxylated bixbyite In₂O₃(111), with 3.4 bridging OH per nm²", "species": "What this step leaves on the surface.", "step": "First ligand exchange, on hydroxylated bixbyite In₂O₃(111), with 3.4 bridging OH per nm²: Ti(OiPr)₄ binds at O–H and loses OiPr as iPrOH", "equation": "O–H* + Ti(OiPr)₄ → O–Ti(OiPr)₃* + iPrOH", "notation": "A star marks what is bound to the surface. OiPr is isopropoxo.", "molecules": ["Ti(OiPr)₄, tetraisopropoxotitanium (TTIP)", "iPrOH, isopropanol"], "structure_from": "r²SCAN+rVV10 in our DFT code relaxed it, after a search with a learned potential. In that functional the step's energy is -1.78 eV, where a negative one is downhill. That doesn't show that the step occurs, and the product may have lower forms.", "series": ["Core levels after a step on several surfaces: Ti(OiPr)₄ binds at X–H and loses OiPr as iPrOH, changing the surface", "Core levels after a step on hydroxylated bixbyite In₂O₃(111), with 3.4 bridging OH per nm²: TiL₄ binds at O–H and loses L as HL, changing the ligand L"], "slab": "The slab was cut from the bulk crystal, with 3 trilayers, of which the lowest is held. Water was split on it, at places that were sought with the learned potential PET-MAD and ranked in r²SCAN+rVV10. Its back has the same ending, which is held too. Here its cell has 81 O, 48 In, 32 H, Ti and 9 C in all, on 1.78 nm², which makes 0.56 of the added species per nm².", "definition": "A binding energy is the energy that takes one electron out of that atom's core shell, with the other electrons relaxed and the nuclei held, as in the main line of an X-ray photoelectron spectrum (XPS). It counts from the clean face's vacuum level, with the substrate's own lines held where they are on the clean face, as spectra are aligned in practice. A measured spectrum counts from the sample's Fermi level, and so lies several eV lower, so it's the distances between the lines here, the substrate's included, that compare with one. A shift is this line less the other, so that a positive one is a higher binding energy. Its initial-state part is the change in the depth of the shell's Kohn–Sham level without a hole, and its final-state part is the rest, which is negative where the hole is better screened. Satellites, multiplets and vibrations are left out.", "method": "Plane-wave PAW DFT in VASP 6.6.1, in r²SCAN, HSE06 and PBEsol, all on that one structure, with a cutoff of 450 eV, real-space projectors, Gaussian smearing of 0.05 eV, the Γ point, and the Coulomb kernel cut off across the vacuum. The PAW files are O, In_d, H, Ti_sv and C. Each energy is the difference of two self-consistent total energies, with and without the hole (ΔSCF). The hole is spherical and has no spin, and the rest of the core is frozen. The runs have no spin. The electron leaves the slab. Our own classical correction turns the thin slab, with a hole in every cell, into a thick solid with one hole. It treats the hole as a charge in a layered dielectric (after Komsa and Pasquarello, Phys. Rev. Lett. 110, 095505, 2013), whose permittivity is the slab's own answer to a field in r²SCAN. With a hole the bands' fillings are held, with few or no empty bands, so VASP's warnings of too few bands and of their order are expected. The energy is minimised until a step gains under 3 meV, or for at most 16 steps (twice, if those still gain over 30), in PBEsol from the ground state's orbitals, and then in each other functional from the last one's. That aims at the state which grows out of the ground state, though where the hole pulls an empty level down, electrons can drift into it. Charges are Bader's, from critic2, and count the hole's own. They're only a rough guide to a shift, since a hole makes its atom's basin swell, and the border between two atoms of one element moves easily. So a species' gain of Bader electrons overstates what the hole draws from the slab, most of all where its atom is bonded to the surface. A bond here is a distance within about 0.4 Å of the sum of two covalent radii.", "scale": "The calculation gives only differences, so each functional is made to match one measured line of each element, which no shift depends on: Ti 2p3/2 at 453.8 eV from the Fermi level in titanium (as given by the X-Ray Data Booklet), with HSE06 made to match r²SCAN on TiCl4 gas instead; O 1s at 539.9 eV in H2O gas (as given by Ozaki et al., 2016); C 1s at 290.84 eV in CH4 gas (as given by Wang and Chong, 2025); In 3d5/2 at 443.9 eV from the Fermi level in indium (as given by the X-Ray Data Booklet), with HSE06 made to match r²SCAN on InMe3 gas instead. ", "known_errors": "Our lab check was on OH, water and small molecules on oxides, half of them on TiO₂. r²SCAN missed 14 measured shifts between two lines of one element in one sample by 0.30 eV on average, or 11% of their mean size (HSE06 by 0.31 eV and PBEsol by 0.29 eV), and by 1.1 at most, and had the right sign in 14 of the 14 of 0.2 eV or more. It missed 4 distances between lines of unlike elements by 0.34 eV on average, or 0.16% (HSE06 by 0.26 eV and PBEsol by 0.53 eV), and by 0.5 at most. That met our own marks. It had no case like this one, with such a species on this sort of substrate, so these values' errors may be larger. A transition metal's own line in a compound is less sure: r²SCAN missed 6 measured shifts of Ti, Cr, Fe and Co between gases by 0.45 eV on average, or 18% (HSE06 by 0.30 eV). The scale of Ti and In is set in a metallic crystal, and carries over to other materials less well. On such scales r²SCAN's binding energies of gases were off from measurements by -0.1 to +0.1 eV for Sn, -1.2 to -0.3 eV for Ti, -1.1 to -0.3 eV for Cr, +0.3 to +0.4 eV for Fe and +0.2 to +0.9 eV for Co (at most 0.3%), and no other element was tested. A distance between such a line and another element's has that error too, and shifts between like compounds should be surer. On the molecules by which we chose the PAW files, r²SCAN's shifts differed on average from those of all-electron PySCF, whose whole core relaxes, by 0.09 eV for Ti (3%; 3 molecules; 0.10 eV in the final-state part alone), 0.03 eV for O (2%; 8 molecules; 0.05 eV in the final-state part alone), 0.05 eV for C (1%; 10 molecules; 0.03 eV in the final-state part alone) and 0.04 eV for In (2%; 3 molecules; 0.08 eV in the final-state part alone). In tests on a few insulators and semiconductors, a line moved by 0.03 eV on average and 0.16 at most with the holes twice as far apart, at the same coverage (21 holes, in PBEsol); by 0.03 eV on average and 0.10 at most with a thicker slab (9 holes, in PBEsol); by 0.01 eV on average and 0.08 at most with a finer k-mesh (15 holes, in PBEsol); by 0.03 eV on average and 0.13 at most with a cutoff of 600 eV and exact projectors (9 holes, in r²SCAN). Between our thin slabs of one compound, the distance of the substrate's own lines from each other varies by up to about 0.4 eV (0.7 in SrTiO₃). No shift of a surface species from a free molecule was checked against measurements, and such a one also has the error of the face's vacuum level. The lines are for this coverage, and include the field of the species in the other cells. In three PBEsol tests outside metals, a quarter of the coverage moved a line by 0.14 to 0.37 eV, or 14 to 27% of the species' change to the vacuum level. A line also depends on its structure: bonds 0.02 Å shorter moved one molecule's Hf 4f by 0.22 eV.", "substrate": {"about": "Its own lines are of a hole on one atom near the clean slab's middle, which is only 4 Å under its outermost atoms, moved by their initial-state shifts to the mean of that element's atoms there.", "binding_energy_eV": {"In 3d5/2": {"r²SCAN": 448.24, "HSE06": 448.26, "PBEsol": 448.19}, "O 1s": {"r²SCAN": 533.87, "HSE06": 533.83, "PBEsol": 534.06}}, "standard_deviation_of_those_atoms'_levels_in_r²SCAN_eV": {"In": 0.26, "O": 0.22}, "electronic_permittivity_in_the_slab's_middle_in_r²SCAN": 4.3, "change_of_the_vacuum_level_from_the_clean_face's_in_r²SCAN_eV": -0.3}, "lines": [{"line": "Ti 2p3/2", "atom": "Ti1", "which_is": "Ti in C9H21O3Ti, bonded to 3 O, and to O of the surface", "atoms_like_it_with_itself": 1, "bond_lengths_ang": {"O": [1.8, 1.88, 1.91], "surface O": [1.7]}, "height_over_the_clean_face's_outermost_heavy_atom_ang": 1.3, "binding_energy_eV": {"r²SCAN": 461.44, "HSE06": 461.6, "PBEsol": 461.1}, "shifts": [{"from": "free Ti(OiPr)4's Ti bonded to 4 O", "eV": {"r²SCAN": -0.85, "HSE06": -0.87, "PBEsol": -0.88}, "initial-state_part_in_r²SCAN_eV": 0.07, "final-state_part_in_r²SCAN_eV": -0.92}], "in_r²SCAN": {"bader_charge_without_and_with_the_hole_e": [2.19, 1.98], "species'_gain_of_bader_electrons_with_the_hole": 0.49, "correction_for_the_hole's_images_already_included_eV": 2.09}}, {"line": "O 1s", "atom": "O2", "which_is": "O in C9H21O3Ti, bonded to C and Ti, and to In of the surface", "atoms_like_it_with_itself": 2, "bond_lengths_ang": {"C": [1.45], "Ti": [1.88], "surface In": [2.3]}, "height_over_the_clean_face's_outermost_heavy_atom_ang": 0.8, "binding_energy_eV": {"r²SCAN": 535.82, "HSE06": 535.83, "PBEsol": 535.88}, "shifts": [{"from": "the substrate's own line", "eV": {"r²SCAN": 1.95, "HSE06": 2.0, "PBEsol": 1.83}, "initial-state_part_in_r²SCAN_eV": 1.21, "final-state_part_in_r²SCAN_eV": 0.74}, {"from": "free Ti(OiPr)4's O bonded to C and Ti", "eV": {"r²SCAN": -0.51, "HSE06": -0.51, "PBEsol": -0.55}, "initial-state_part_in_r²SCAN_eV": 0.53, "final-state_part_in_r²SCAN_eV": -1.04}], "in_r²SCAN": {"bader_charge_without_and_with_the_hole_e": [-1.19, -0.72], "species'_gain_of_bader_electrons_with_the_hole": 0.23, "correction_for_the_hole's_images_already_included_eV": 2.07}}, {"line": "C 1s", "atom": "C3", "which_is": "C in C9H21O3Ti, bonded to H, O and 2 C", "atoms_like_it_with_itself": 3, "bond_lengths_ang": {"H": [1.1], "O": [1.45], "C": [1.52, 1.52]}, "height_over_the_clean_face's_outermost_heavy_atom_ang": 1.3, "binding_energy_eV": {"r²SCAN": 290.82, "HSE06": 290.91, "PBEsol": 290.78}, "shifts": [{"from": "free Ti(OiPr)4's C bonded to H, O and 2 C", "eV": {"r²SCAN": -0.93, "HSE06": -0.92, "PBEsol": -1.0}, "initial-state_part_in_r²SCAN_eV": 0.11, "final-state_part_in_r²SCAN_eV": -1.04}], "in_r²SCAN": {"bader_charge_without_and_with_the_hole_e": [0.5, -0.59], "species'_gain_of_bader_electrons_with_the_hole": 0.15, "range_of_the_like_atoms'_initial-state_shifts_from_this_one_eV": [-0.2, 0.32], "correction_for_the_hole's_images_already_included_eV": 2.09}}, {"line": "O 1s", "atom": "O4", "which_is": "O in C9H21O3Ti, bonded to C and Ti", "atoms_like_it_with_itself": 1, "bond_lengths_ang": {"C": [1.42], "Ti": [1.8]}, "height_over_the_clean_face's_outermost_heavy_atom_ang": 3.1, "binding_energy_eV": {"r²SCAN": 536.1, "HSE06": 536.08, "PBEsol": 536.19}, "shifts": [{"from": "the substrate's own line", "eV": {"r²SCAN": 2.23, "HSE06": 2.26, "PBEsol": 2.13}, "initial-state_part_in_r²SCAN_eV": 1.26, "final-state_part_in_r²SCAN_eV": 0.97}, {"from": "free Ti(OiPr)4's O bonded to C and Ti", "eV": {"r²SCAN": -0.22, "HSE06": -0.25, "PBEsol": -0.24}, "initial-state_part_in_r²SCAN_eV": 0.58, "final-state_part_in_r²SCAN_eV": -0.8}], "in_r²SCAN": {"bader_charge_without_and_with_the_hole_e": [-1.16, -0.7], "species'_gain_of_bader_electrons_with_the_hole": 0.21, "correction_for_the_hole's_images_already_included_eV": 2.24}}, {"line": "C 1s", "atom": "C5", "which_is": "C in C9H21O3Ti, bonded to 3 H and C", "atoms_like_it_with_itself": 6, "bond_lengths_ang": {"H": [1.09, 1.09, 1.09], "C": [1.52]}, "height_over_the_clean_face's_outermost_heavy_atom_ang": 2.5, "binding_energy_eV": {"r²SCAN": 289.39, "HSE06": 289.42, "PBEsol": 289.35}, "shifts": [{"from": "free Ti(OiPr)4's C bonded to 3 H and C", "eV": {"r²SCAN": -0.76, "HSE06": -0.75, "PBEsol": -0.82}, "initial-state_part_in_r²SCAN_eV": 0.07, "final-state_part_in_r²SCAN_eV": -0.83}], "in_r²SCAN": {"bader_charge_without_and_with_the_hole_e": [0.04, -1.09], "species'_gain_of_bader_electrons_with_the_hole": 0.13, "range_of_the_like_atoms'_initial-state_shifts_from_this_one_eV": [-0.17, 0.33], "correction_for_the_hole's_images_already_included_eV": 2.19}}, {"line": "In 3d5/2", "atom": "In6", "which_is": "surface In bonded to 5 O, and to O of the species", "atoms_like_it_with_itself": 2, "bond_lengths_ang": {"O": [2.12, 2.15, 2.19, 2.19, 2.27], "species O": [2.3]}, "height_over_the_clean_face's_outermost_heavy_atom_ang": -1.4, "binding_energy_eV": {"r²SCAN": 448.42, "HSE06": 448.44, "PBEsol": 448.34}, "shifts": [{"from": "the substrate's own line", "eV": {"r²SCAN": 0.17, "HSE06": 0.18, "PBEsol": 0.16}, "initial-state_part_in_r²SCAN_eV": 0.13, "final-state_part_in_r²SCAN_eV": 0.04}], "in_r²SCAN": {"bader_charge_without_and_with_the_hole_e": [1.94, 2.37], "range_of_the_like_atoms'_initial-state_shifts_from_this_one_eV": [0.0, 0.11], "correction_for_the_hole's_images_already_included_eV": 1.83}}, {"line": "O 1s", "atom": "O7", "which_is": "surface O bonded to In, and to Ti of the species", "atoms_like_it_with_itself": 1, "bond_lengths_ang": {"In": [2.13], "species Ti": [1.7]}, "height_over_the_clean_face's_outermost_heavy_atom_ang": 0.6, "binding_energy_eV": {"r²SCAN": 534.46, "HSE06": 534.45, "PBEsol": 534.55}, "shifts": [{"from": "the substrate's own line", "eV": {"r²SCAN": 0.59, "HSE06": 0.62, "PBEsol": 0.5}, "initial-state_part_in_r²SCAN_eV": 0.31, "final-state_part_in_r²SCAN_eV": 0.28}], "in_r²SCAN": {"bader_charge_without_and_with_the_hole_e": [-1.11, -0.7], "correction_for_the_hole's_images_already_included_eV": 2.06}}], "agreement_of_the_functionals": {"shifts_whose_sign_they_agree_on": 9, "shifts_whose_sign_they_disagree_on": 0, "their_mean_span": "0.08 eV, or 8% of the shifts' mean size"}, "clean_face's_top_atoms'_binding_energies_in_r²SCAN_eV": ["O bonded to H and 2 In, 0.0 Å deep: 535.39", "In bonded to 6 O, 1.2 Å deep: 448.66", "O bonded to H and 3 In, 0.3 Å deep: 536.43", "O bonded to 3 In, 0.8 Å deep: 533.67", "In bonded to 5 O, 1.3 Å deep: 448.44", "O bonded to 4 In, 2.2 Å deep: 533.57", "O bonded to 4 In, 1.9 Å deep: 534.00", "In bonded to 5 O, 1.7 Å deep: 448.78"], "structure": {"about": "In Å, with z along the outward normal. The atoms with lines are numbered, and the rest of the species and the slab's nearest atoms follow.", "cell_ang": [[14.324, 0.0, 0.0], [-7.162, 12.405, 0.0], [0.0, 0.0, 26.0]], "atoms": ["Ti1 0.00 0.00 0.00", "O2 -1.49 1.03 -0.50", "C3 -0.30 -3.01 -0.06", "O4 0.26 -0.08 1.78", "C5 -3.22 0.53 1.11", "In6 -1.77 1.41 -2.75", "O7 1.32 0.75 -0.78", "C -2.55 1.61 0.29", "C -1.99 2.74 1.13", "H -3.59 -0.26 0.46", "H -2.51 0.10 1.84", "H -4.06 0.94 1.67", "H -3.28 2.01 -0.42", "H -1.53 3.49 0.49", "H -2.80 3.22 1.69", "H -1.26 2.37 1.84", "C 0.91 1.40 3.55", "C 1.23 0.12 2.79", "C 2.63 0.16 2.20", "H 1.59 1.53 4.39", "H 1.00 2.26 2.89", "H -0.11 1.36 3.94", "H 1.15 -0.73 3.48", "H 2.72 1.00 1.51", "H 2.84 -0.76 1.65", "H 3.38 0.27 2.99", "C -1.60 -3.03 0.72", "C 0.91 -3.29 0.80", "O -0.17 -1.75 -0.74", "H -1.76 -4.01 1.18", "H -2.46 -2.83 0.06", "H -1.59 -2.28 1.51", "H -0.34 -3.78 -0.84", "H 0.85 -4.29 1.23", "H 1.82 -3.22 0.19", "H 0.97 -2.57 1.62", "O -3.65 0.54 -2.30", "In 2.06 1.53 -2.62", "O 0.17 2.09 -3.38", "O -2.04 1.42 -4.92", "O -1.90 3.53 -2.18", "O -1.40 -0.77 -3.25", "In 0.35 -1.96 -2.98", "O -0.24 -4.08 -3.23", "H 3.71 0.29 -0.76", "O 2.10 -2.95 -2.32", "O 0.46 -6.28 -1.32", "H 0.77 -6.38 -0.41", "O 3.88 0.33 -1.71", "O -5.23 3.18 -2.00", "O 1.87 -0.41 -3.54", "In -2.08 -5.01 -3.09", "In 1.78 -5.00 -2.74", "O 2.02 3.64 -2.08", "In -3.53 -1.38 -3.11", "In -0.14 2.51 -5.49", "In -3.71 4.54 -2.61", "In 0.06 4.28 -2.56", "In -5.48 1.28 -2.97", "In -1.47 -0.58 -5.56"]}, "run_times": ["the ground state of a slab in VASP, in PBEsol and then r²SCAN and then HSE06, with its answer to a field (171 atoms): 6,366 s on 16 vCPUs (Intel Xeon).", "a core hole of a slab in VASP, in PBEsol and then r²SCAN and then HSE06, 7 runs (171 atoms): 4,020 to 6,100 s each on 16 vCPUs (AMD EPYC, Intel Xeon)."]}